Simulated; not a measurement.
{"fragment": "CH3CN", "formula": "C2H3N", "face": "Cu(111)", "about": "Part of a network of reactions for the thermal atomic layer deposition of Cu on itself. The slab was cut from the crystal at rev-vdW-DF2's lattice (a = 3.608 Å), and is 6.2 Å thick, with its lowest 50% of atoms held. In rev-vdW-DF2's tests of this slab with Cl, CO and an adatom, a finer k-mesh than the energies' moved an energy of adsorption by up to 0.02 eV (1.4%), a wider cell (where the site was the same) by 0.03 eV (2.2%), and more held layers by 0.04 eV (3.0%), where the percentages are of those energies' mean size.", "method": "Plane-wave PAW DFT. rev-vdW-DF2 made the structures and vibrations, from starts that learned potentials proposed, and r²SCAN+rVV10, optB88-vdW and RPBE are single points on those structures. optB88-vdW is close kin to rev-vdW-DF2, so their agreement shows little, and RPBE has no dispersion, so it binds large fragments too weakly. A star marks what is adsorbed. Each fragment is alone in its cell on a clean face, where a film that grows is crowded and rough. Energies are electronic, with no zero-point energy unless they say so. The slab is Cu64, with its lowest 32 atoms held, in a cell of 0.90 nm² by 25 Å, with a dipole correction. Its k-mesh is 2×2 shifted for structures and 4×4 shifted for energies, which are extrapolated from a Gaussian smearing of 0.2 eV. Each energy had a search for lower electronic states. rev-vdW-DF2's also tested for a magnet, and the other methods have spin only where it found one. Free molecules and solids were relaxed in rev-vdW-DF2 too, in cells and meshes of their own, and each method has one cutoff for them and the slab. Atoms count as bonded within 1.22 times the sum of their covalent radii plus 0.1 Å, and hollows of different stacking aren't told apart. Wavenumbers are with the slab held still, so by the reduced mass the stretch of a bond to one of its atoms is too low, by up to about half where that atom is much the lighter.", "search": "The learned potential PET-MAD relaxed 112 starts, which were made by docking it at random sites. It then tried 64 changes to the lowest. Another learned potential relaxed 144 more starts. DFT relaxed 5 of the proposed structures.", "known_errors": ["Against 9 binding energies of H, O and small molecules on Ru, Rh and Ir, derived from measurements, the mean absolute error was 0.33 eV (29% of the mean size) in rev-vdW-DF2, 0.49 (43%) in r²SCAN+rVV10, 0.33 (29%) in optB88-vdW and 0.29 (25%) in RPBE. In rev-vdW-DF2, all of them were too strong. RPBE's error is mostly that of NH₃ and two alkanes, which it binds too weakly or not at all. In rev-vdW-DF2, 7 differences between them of over 0.2 eV (0.61 on average) were 25% off, and 100% had the right sign. So rev-vdW-DF2 missed our pass mark (0.2 eV and 25%, with differences under 50% off and 85% right in sign). Trends between faces are barely tested. No measured case had a halogen, a precursor or a large ligand, or was on Mo or a compound.", "A random 75 early fragments were searched again, about three times as hard and from another seed. In rev-vdW-DF2 that found a state over 0.1 eV lower (3% of a mean formation energy) in 6 of them, by at most 0.8 eV. The larger ones among them had had about 50 to 65 starts on PET-MAD, where later ones have 112."], "adsorption_energy_eV": {"reaction": "CH3CN(g) → CH3CN*", "rev-vdW-DF2": -0.48, "r²SCAN+rVV10": -0.65, "optB88-vdW": -0.5, "RPBE": 0.08, "range": "0.73 eV, 171% of their mean size (0.17 eV without RPBE)", "signs": "differ, but only by RPBE's"}, "formation_energy_eV": {"reaction": "2 CH4(g) + NH3(g) → CH3CN* + 4 H2(g)", "rev-vdW-DF2": 2.93, "r²SCAN+rVV10": 3.18, "optB88-vdW": 2.8, "RPBE": 3.57, "range": "0.77 eV, 25% of their mean size (0.38 eV without RPBE)", "signs": "agree"}, "desorption": {"about": "Whole, by detailed balance with an ideal gas, assuming that every collision sticks with no barrier, on 15 sites a nm². It may react sooner. The adsorbate's atoms vibrate harmonically on a rigid slab, with imaginary modes and those under 50 cm⁻¹ raised to that, which understates the entropy of what is loosely bound.", "°C": [200, 300, 400], "rev-vdW-DF2_zero_point_change_on_adsorbing_eV": 0.03, "free_energy_of_adsorption_at_10_Pa_eV": {"rev-vdW-DF2": [0.61, 0.82, 1.03], "r²SCAN+rVV10": [0.43, 0.64, 0.85], "optB88-vdW": [0.58, 0.8, 1.0]}, "log10_rate_constant_per_s": {"rev-vdW-DF2": [10.6, 11.3, 11.7], "r²SCAN+rVV10": [8.7, 9.7, 10.4], "optB88-vdW": [10.3, 11.1, 11.5], "range": [1.9, 1.6, 1.3]}, "unbound_at_this_structure_or_too_weakly_bound_for_a_rate_in": ["RPBE"]}, "in_rev-vdW-DF2": {"bonded": "N to 1 Cu", "bonds_to_the_slab_Å": {"N6–Cu(s)": [1.98]}, "own_bonds_Å": {"C1–H2": 1.1, "C1–H3": 1.1, "C1–H4": 1.1, "C1–C5": 1.45, "C5–N6": 1.16}, "bader_charge_e": -0.01, "bader_charges_e": {"C1": 0.1, "H2": 0.07, "H3": 0.07, "H4": 0.09, "C5": 0.9, "N6": -1.23}, "work_function_eV": {"clean": 5.02, "with_it": 3.42}, "d_band_centre_of_the_bonded_atoms_when_clean_eV": -2.44, "largest_move_of_a_slab_atom_Å": 0.14, "wavenumbers_cm-1": "21i 39 64 98 111 193 349 359 935 1004 1019 1353 1409 1412 2250 2946 3012 3030", "poses_and_their_eV_above_it_on_the_structures_mesh": [["N to 1 Cu", 0.0], ["C to 3 Cu; N to 3 Cu", 0.23]], "structure_Å": "C1 0.00 0.00 4.10; H2 -0.34 -0.79 4.79; H3 0.61 0.73 4.66; H4 -0.88 0.52 3.68; C5 0.76 -0.57 3.02; N6 1.30 -0.97 2.07; Cu(s) 1.63 -1.22 0.14"}, "run_times": ["a search for a fragment's poses with the learned potential PET-MAD (70 atoms): 422 s on 16 vCPUs (AMD EPYC).", "relaxations with a learned potential, and not DFT (70 atoms): 17 s on one shared H100.", "rev-vdW-DF2 relaxation of a slab, 6 runs (64 to 70 atoms): 33 to 257 s each on 16 vCPUs (AMD EPYC, Intel Xeon).", "rev-vdW-DF2 single point on a slab, with a search for lower electronic states, 3 runs (64 to 70 atoms): 22 to 648 s each on 16 vCPUs (AMD EPYC, Intel Xeon).", "r²SCAN+rVV10 single point on a slab, with a search for lower electronic states, 2 runs (64 to 70 atoms): 210 to 861 s each on 16 vCPUs (AMD EPYC, Intel Xeon).", "optB88-vdW single point on a slab, with a search for lower electronic states, 2 runs (64 to 70 atoms): 73 to 204 s each on 16 vCPUs (Intel Xeon).", "RPBE single point on a slab, with a search for lower electronic states, 2 runs (64 to 70 atoms): 50 s each on 16 vCPUs (AMD EPYC).", "rev-vdW-DF2 force constants of an adsorbate by finite differences in the DFT code (70 atoms): 536 s on 16 vCPUs (AMD EPYC)."]}